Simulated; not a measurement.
{"formula": "CuInSe2", "space_group": "I-42d", "property": "relaxed structure and ground state", "method": {"name": "vdW-DF-cx", "program": "VASP 6.6.1", "in_general": "The crystal is relaxed with density functional theory in VASP, a plane-wave PAW code, using vdW-DF-cx, a nonlocal van der Waals functional, with spin. DFT starts from a learned potential's guess (PET-MAD or PET-OMat) where that lies near the starting structure, and from the starting structure too where the guess goes far. A few collinear magnetic orders are tried wherever a moment survives, and the relaxation keeps the starting symmetry unless such an order lowers it. All this is at 0 K, for perfectly ordered crystals, without zero-point energy, spin–orbit coupling or a Hubbard U. VASP gives the energies, forces and stresses, and our own optimiser moves the atoms and the cell, with the stress corrected for the finite cutoff."}, "values": {"volume_Å3_per_atom": 24.45, "density_g_per_cm3": 5.71, "formation_energy_eV_per_atom": -0.38, "band_gap_eV": 0.0, "magnetic_order": "none"}, "structure": {"cell": {"a": 5.791, "c": 11.663}, "sites": [["Cu", "4a", 0, 0, 0], ["In", "4b", 0, 0, 0.5], ["Se", "8d", 0.2169, 0.25, 0.125]], "relaxed_in": "vdW-DF-cx", "starting_structure": "a measured one from the Crystallography Open Database", "before_relaxation": {"space_group": "I-42d", "cell": {"a": 5.784, "c": 11.621}, "sites": [["Cu", "4a", 0, 0, 0], ["In", "4b", 0, 0, 0.5], ["Se", "8d", 0.2274, 0.25, 0.125]]}}, "measured": ["Measured at 293 K: a = 5.784 Å and c = 11.621 Å (Souilah et al., Journal of Solid State Chemistry, 2010; COD 1563481). The relaxed volume is 0.6% larger. In the measured cell, the relaxed fractional coordinates put every atom within 0.07 Å of its measured place."], "notes_on_the_results": {"notes": ["Relaxed CuInSe₂: space group I-42d, 8 atoms in the primitive cell, 24.45 Å³ per atom, 5.71 g/cm³", "Neighbours: Cu has 4 Se at 2.41 Å [CuSe₄ tetrahedron, angles 105 to 111°]. In has 4 Se at 2.63 Å [InSe₄ tetrahedron]. Se has 2 Cu at 2.41 Å and 2 In at 2.63 Å.", "Formation energy: −0.380 eV per atom, from fcc Cu (space group Fm-3m), tetragonal In (space group I4/mmm) and trigonal Se (space group P3_121).", "Magnetism: no moments. No lower state came from starting with parallel spins.", "Band gap (vdW-DF-cx): none, or under 0.05 eV, as the valence and conduction bands touch or nearly do. The density of states at the Fermi level, averaged over about 0.1 eV, is under 0.02 per eV per atom."]}, "run_times": {"this_calculation": ["VASP, vdW-DF-cx single point, 4 runs (8 atoms): from 41 s (32 k-points, spin-polarised, light settings) to 74 s (245 k-points) on 16 vCPUs (AMD EPYC), summing to 4.3 min.", "The learned potential PET-OMat, finite-difference Hessian to precondition DFT's relaxation (8 atoms): 19 s on 4 vCPUs (AMD EPYC).", "VASP, vdW-DF-cx relaxation (8 atoms, 5×5×5 k-mesh, 3 steps): 1.7 min on 16 vCPUs (Intel Xeon).", "VASP, vdW-DF-cx single point with band energies (8 atoms, 245 k-points, bands at 256 k-points): 6.0 min on 16 vCPUs (Intel Xeon).", "Together these used 3.2 vCPU-hours."]}}